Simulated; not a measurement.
{"formula": "BeNiPdO4", "space_group": "Imma", "property": "magnetic ground state among collinear orders", "method": {"name": "r²SCAN+U (U = 2.4 eV on Ni)", "program": "dft", "known_error": "On oxides and halides with a U in our tests, it told rightly whether a magnet has a net moment or is an antiferromagnet in 158 of 184, missed measured ordered moments by 0.3 μB on average, and gave an order to 10 of 11 that really have none. Its competing phases and elements may have used any of our builds. Put on one zero, their energies agreed within 0.13 meV per atom in nine of ten, but about one magnetic run in fifty ended in another state."}, "notes": ["The moments are spins alone, and a site's is that within a sphere whose radius is about 0.4 of its atom's shortest bond.", "A label such as O1 counts that element's sites, in the structure's order.", "In our tests on oxides of divalent Mn or Ni, the gap in r²SCAN with a U was mostly too narrow, by up to 1.8 eV."], "caution": "Some of these results are doubtful; see the notes after them.", "structure": {"cell": {"a": 5.604, "b": 5.757, "c": 8.079}, "sites": [["Be", "4e", 0, 0.25, 0.6478], ["Ni", "4c", 0.25, 0.25, 0.25], ["Pd", "4a", 0, 0, 0], ["O", "8h", 0, 0.0067, 0.7514], ["O", "8i", 0.2488, 0.25, 0.5065]], "relaxed_in": "r²SCAN+U (U = 2.4 eV on Ni)", "starting_structure": "a calculated one from the Alexandria database"}, "values": {"magnetic_order": "antiferromagnetic", "kind_of_order_is_decided_in_this_method": true, "net_moment_μB_per_formula_unit": 0.0, "site_moments_μB": {"Ni": [1.68, -1.68], "O1": [0.09, -0.09], "O2": [0.05, -0.05]}, "list_of_orders": [{"order": "the ground state's order (spins opposed in none of the Ni–Ni pairs at 2.80 Å, all at 4.96 Å and none at 5.76 Å)", "energy_meV_per_magnetic_atom": -5.4}, {"order": "spins opposed in none of the Ni–Ni pairs at 2.80 Å, half at 4.96 Å and all at 5.76 Å", "energy_meV_per_magnetic_atom": -4.0}, {"order": "spins opposed in half of the Ni–Ni pairs at 2.80 Å, half at 4.96 Å and all at 5.76 Å", "energy_meV_per_magnetic_atom": -2.2}, {"order": "spins opposed in half of the Ni–Ni pairs at 2.80 Å, half at 4.96 Å and none at 5.76 Å", "energy_meV_per_magnetic_atom": -0.7}, {"order": "parallel spins", "energy_meV_per_magnetic_atom": 0}, {"order": "spins opposed in all of the Ni–Ni pairs at 2.80 Å, none at 4.96 Å and none at 5.76 Å", "energy_meV_per_magnetic_atom": 1.2}]}, "ground_state": {"method": "r²SCAN+U", "program": "dft", "energy_above_hull_meV_per_atom": 101}, "notes_on_the_results": {"notes": ["By their coarse meshes of k-points, the list's energies can be several meV off.", "Spins are parallel out to 2.80 Å, and opposed in all of the Ni–Ni pairs at 4.96 Å and in none at 5.60 Å. The spins form alternating (001) layers, 4.0 Å apart.", "This is the lowest state found from nine collinear starts. The list's distances and energies, per Ni, are from rougher runs with fewer k-points, on the structure relaxed from parallel spins. With the full k-points, and relaxed only where that promised a gain, this state lies 5.4 meV per Ni below parallel spins. Relaxing this order promised next to no gain, so its structure is the one to which the parallel start relaxed. The list leaves out further states, from +2.2 up.", "The electrons with a U may settle in several states, and this is the lowest that a search found in this cell."]}}